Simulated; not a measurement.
{"formula": "LaPdCuGa2", "space_group": "I-4m2", "property": "orbital make-up of the electronic states", "method": {"name": "r²SCAN, with Löwdin's projections of the states", "program": "our DFT code", "known_error": "In our tests on 61 crystals, our DFT code and VASP agreed within 0.05 eV on a centre and 1 point on a share nine times in ten, but another choice of orbitals often changes a share by 10 to 60% of itself, and typically moves a centre by 0.1 eV, or by 0.3 for an early metal's d and 0.7 for a metal's p."}, "notes": ["Our DFT code projects the states on free atoms' orbitals, made orthogonal by Löwdin's method, and our own script averages over energy, so counts and shares are approximate.", "A shell's centre is the mean energy of the middle 80% of its filled states, over all its element's atoms, and its marks are the means around their 10% and 90% points. Its count includes its share of the bonds, so a formally empty shell has one too.", "Energies are from the Fermi level, and states are counted down to −12 eV, or −17 for La 5d, Ga 4s and Ga 4p. A shell may have gaps between its marks, so its centre is a mean and needn't be a level. Weight in a distant band can pull a mark far out, and the centre too.", "Densities of states are of both spins, and are converged to about 5%, except beside narrow peaks and in dips. Those at the Fermi level are averaged over about 0.1 eV, so beside a steep edge they take in its tail.", "The rest of the states lies in shells that aren't named, such as most elements' outer s, or in no orbital, as between the atoms. Most metals' empty p shells aren't projected on, so their neighbours' counts and shares take in part of that weight.", "The d shell of La is wide enough to take in part of the neighbours' states, so its weight in the filled states and at the Fermi level can be too high.", "The f shell of La is empty in the free atom, so its count is mixed in from other states, and its weight in the filled states and at the Fermi level depends much on the projection."], "values": {"filled_shells": {"La 5d": {"electrons_per_atom": 2.0, "centre_eV": -2.31, "lower_mark_eV": -6.7, "upper_mark_eV": -0.2}, "La 4f": {"electrons_per_atom": 0.1, "centre_eV": -1.86, "lower_mark_eV": -4.7, "upper_mark_eV": -0.2}, "Pd 4d": {"electrons_per_atom": 9.3, "centre_eV": -3.35, "lower_mark_eV": -4.6, "upper_mark_eV": -1.9}, "Cu 3d": {"electrons_per_atom": 9.7, "centre_eV": -3.07, "lower_mark_eV": -3.8, "upper_mark_eV": -2.4}, "Ga 4s": {"electrons_per_atom": 1.2, "centre_eV": -6.67, "lower_mark_eV": -8.3, "upper_mark_eV": -1.9}, "Ga 4p": {"electrons_per_atom": 2.3, "centre_eV": -2.48, "lower_mark_eV": -5.7, "upper_mark_eV": -0.3}}, "states_at_the_fermi_level_per_eV_per_atom": 0.85, "mean_states_per_eV_per_atom_in_ranges_from_the_fermi_level": {"−1.5 to 0 eV": 0.57, "−0.3 to 0 eV": 0.72, "0 to 0.3 eV": 0.66, "0 to 1.5 eV": 0.44}, "shares_at_the_fermi_level_percent": {"Ga 4p": 40, "La 5d": 35, "Pd 4d": 10, "Cu 3d": 5, "Ga 4s": 3, "La 4f": 2, "the rest": 6}, "states_at_the_fermi_level_per_eV_per_atom_of_its_element": {"La 5d": 1.49, "La 4f": 0.093, "Pd 4d": 0.41, "Cu 3d": 0.2, "Ga 4s": 0.069, "Ga 4p": 0.86}}, "structure": {"cell": {"a": 4.424, "c": 9.782}, "sites": [["La", "2a", 0, 0, 0], ["Pd", "2c", 0, 0.5, 0.25], ["Cu", "2d", 0, 0.5, 0.75], ["Ga", "4e", 0, 0, 0.37]], "relaxed_in": "r²SCAN", "starting_structure": "a calculated one from the Alexandria database"}, "ground_state": {"method": "r²SCAN", "program": "our DFT code", "energy_above_hull_meV_per_atom": 46, "magnetic_order": "none"}, "notes_on_the_results": {"notes": ["Within 1.5 eV of the Fermi level the density of states, per eV and atom and averaged over about 0.1 eV, is highest (0.86) at −0.05 eV. It stays above half of that from −1.28 to +0.42 eV. Within 1.5 eV of the Fermi level it is lowest (0.20) at −1.45 eV."]}, "run_times": {"this_property": ["Our DFT code, r²SCAN single point with density of states (5 atoms, 9×9×9 k-mesh, 16×16×16 k-mesh for the density of states): 76 s on 4 vCPUs (Intel Xeon)."]}}